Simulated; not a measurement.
{"formula": "NbC", "space_group": "Fm-3m", "property": "relaxed structure and ground state", "method": {"name": "vdW-DF2", "program": "VASP 6.6.1", "in_general": "The crystal is relaxed with density functional theory in VASP, a plane-wave PAW code, using vdW-DF2, a nonlocal van der Waals functional, with spin. DFT starts from a learned potential's guess (PET-MAD or PET-OMat) where that lies near the starting structure, and from the starting structure too where the guess goes far. A few collinear magnetic orders are tried wherever a moment survives, and the relaxation keeps the starting symmetry unless such an order lowers it. All this is at 0 K, for perfectly ordered crystals, without zero-point energy, spin–orbit coupling or a Hubbard U. VASP gives the energies, forces and stresses, and our own optimiser moves the atoms and the cell, with the stress corrected for the finite cutoff."}, "structure": {"cell": {"a": 4.569}, "sites": [["Nb", "4a", 0, 0, 0], ["C", "4b", 0.5, 0.5, 0.5]], "relaxed_in": "vdW-DF2", "starting_structure": "a measured one from the Crystallography Open Database", "before_relaxation": {"space_group": "Fm-3m", "cell": {"a": 4.469}, "sites": [["Nb", "4a", 0, 0, 0], ["C", "4b", 0.5, 0.5, 0.5]]}}, "values": {"volume_Å3_per_atom": 11.92, "density_g_per_cm3": 7.31, "formation_energy_eV_per_atom": -0.418, "band_gap_eV": 0.0, "magnetic_order": "none"}, "measured": ["Measured at an unlisted temperature: a = 4.469 Å (Wyckoff, Crystal Structures, volume 1, 1963; COD 9008682). The relaxed volume is 6.9% larger."], "notes_on_the_results": {"notes": ["Relaxed NbC: space group Fm-3m, 2 atoms in the primitive cell, 11.92 Å³ per atom, 7.31 g/cm³", "Neighbours: Nb has 6 C at 2.28 Å and 12 Nb at 3.23 Å [NbC₆ octahedron]. C has 6 Nb at 2.28 Å.", "Formation energy: −0.418 eV per atom, from bcc Nb (space group Im-3m) and graphite (space group P6_3/mmc).", "Magnetism: no moments. No lower state came from starting with parallel spins.", "Band gap (vdW-DF2): none, so it is a metal. The density of states at the Fermi level, averaged over about 0.1 eV, is 0.41 per eV per atom."]}, "run_times": {"this_calculation": ["VASP, vdW-DF2 single point, 3 runs (2 atoms, light settings): from 10 s (12×12×12 k-mesh) to 20 s (12×12×12 k-mesh, spin-polarised) on 16 vCPUs, summing to 43 s.", "The learned potential PET-OMat, finite-difference Hessian to precondition DFT's relaxation, 2 runs (2 atoms): 8 to 9 s each on 4 vCPUs (AMD EPYC).", "VASP, vdW-DF2 relaxation, 2 runs (2 atoms): 40 s (17×17×17 k-mesh, 3 steps) and 45 s (12×12×12 k-mesh, 4 steps) on 16 vCPUs.", "VASP, vdW-DF2 single point with band energies (2 atoms, 12×12×12 k-mesh, bands at 145 k-points): 23 s on 16 vCPUs (AMD EPYC).", "Together these used 41 vCPU-minutes."]}}